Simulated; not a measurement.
{"formula": "Cs2ThMo3O12", "space_group": "Pnnm", "property": "band gap", "method": {"name": "HSE06, without phonons or spin–orbit coupling, but for the values that name the coupling", "program": "dft"}, "notes": ["HSE06's band edges were sought on its k-mesh, at points where the ground state's bands lie at or near their edges, and where its own levels pointed to a narrower gap. So a place that symmetry doesn't fix is usually taken from those bands, and is only rough.", "The change that spin–orbit coupling makes to the gap is from HSE06 made self-consistent with it.", "Coordinates of k are in the reciprocal axes of the conventional cell."], "values": {"band_gap_eV": 5.07, "gap_type": "indirect, but nearly direct", "valence_top_at": "Γ", "conduction_bottom_at": "near k = (0.35, 0.3, 0)", "least_direct_gap_eV": 5.08, "least_direct_gap_at": "near k = (0.32, 0.39, 0.33)", "band_gap_with_spin_orbit_eV": 5.03, "least_direct_gap_with_spin_orbit_eV": 5.05}, "structure": {"cell": {"a": 5.259, "b": 9.823, "c": 27.043}, "sites": [["Cs", "4e", 0, 0, 0.2462], ["Cs", "4f", 0, 0.5, 0.4219], ["Th", "4e", 0, 0, 0.42], ["Mo", "4g", 0.0062, 0.3027, 0], ["Mo", "8h", 0.0051, 0.7006, 0.1479], ["O", "4g", 0.1191, 0.8583, 0], ["O", "4g", 0.254, 0.5724, 0], ["O", "8h", 0.1347, 0.1412, 0.1435], ["O", "8h", 0.1366, 0.6981, 0.2062], ["O", "8h", 0.2134, 0.3185, 0.0517], ["O", "8h", 0.2411, 0.4304, 0.145], ["O", "8h", 0.2431, 0.1885, 0.399]], "relaxed_in": "r²SCAN", "starting_structure": "a measured one from the Crystallography Open Database"}, "ground_state": {"method": "r²SCAN", "program": "dft", "energy_above_hull_meV_per_atom": 0, "band_gap_eV": 3.98, "band_gap_with_spin_orbit_eV": 3.97, "magnetic_order": "none"}, "notes_on_the_results": {"on_the_method": {"known_error": "In our tests on 35 oxides of early transition metals to which it gave over 4 eV, HSE06's gap was always wider than the measured one, mostly an edge of absorption, by 1.0 eV on average."}}, "run_times": {"this_property": ["HSE06 single point with band energies, 2 runs (72 atoms, 6 k-points): 83 s (bands at 2 k-points) and 90 s (bands at 3 k-points) on 32 vCPUs (Intel Xeon).", "HSE06+SOC single point with band energies (72 atoms, 6 k-points, bands at 2 k-points): 15 min on 32 vCPUs (Intel Xeon).", "Together these used 9.6 vCPU-hours."]}}